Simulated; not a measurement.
{"formula": "Rb3CeF6", "space_group": "Fm-3m", "property": "band gap", "method": {"name": "HSE06, without phonons or spin–orbit coupling", "program": "dft", "known_error": "We have no test on such magnets, and in our tests on 44 magnetic insulators of 3d metals HSE06 missed the measured gap by 0.7 eV on average."}, "notes": ["The remaining notes are on the crystal's structure and ground state.", "A real form can lie above another if it is made at high pressure or temperature. DFT can also misrank two forms, as r²SCAN puts rutile above anatase, and hcp Co above bcc.", "r²SCAN+U can choose the wrong magnetic order, or give one to a crystal that really has none."], "caution": "The crystal's structure or ground state is in some doubt; see the notes after the results.", "structure": {"cell": {"a": 9.819}, "sites": [["Rb", "4a", 0, 0, 0], ["Rb", "8c", 0.25, 0.25, 0.25], ["Ce", "4b", 0.5, 0.5, 0.5], ["F", "24e", 0.2679, 0, 0]], "relaxed_in": "r²SCAN+U (U = 1 eV on Ce)", "starting_structure": "a calculated one from the Materials Project"}, "values": {"band_gap_eV": 2.76, "gap_type": "direct", "valence_top_at": "Γ", "conduction_bottom_at": "Γ", "least_direct_gap_eV": 2.76, "sizes_of_the_largest_moments_within_atomic_spheres_μB": {"Ce": 0.93}}, "ground_state": {"method": "r²SCAN+U", "program": "dft", "energy_above_hull_meV_per_atom": 106, "band_gap_eV": 1.34, "magnetic_order": "ferromagnetic", "kind_of_order_is_decided_in_this_method": false}, "notes_on_the_results": {"notes": ["Both edges belong to the majority spin.", "The valence bands are as high at W, to within 0.01 eV.", "The remaining notes are on the crystal's structure and ground state.", "Another structure of this formula, one from Alexandria in space group P2_1/c, lies 80 meV per atom below the crystal.", "The magnetic order is undecided, since the lowest states are too close to rank with confidence."]}, "run_times": {"this_property": ["HSE06 single point with band energies (10 atoms, 3×3×3 k-mesh, bands at 3 k-points, spin-polarised): 1.9 min on 16 vCPUs (AMD EPYC)."]}}